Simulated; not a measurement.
{"formula": "YScO3", "space_group": "Imma", "property": "Seebeck coefficient against doping and temperature", "of": {"carriers": "holes"}, "method": {"name": "Boltzmann equation at a constant relaxation time, on r²SCAN's bands with spin–orbit coupling", "program": "The DFT code and BoltzTraP2 26.3.1", "known_error": "In our only tests with gaps over 1 eV in r²SCAN, on three oxides and TiCoSb, whose gaps reach 2.2 eV, it fell short of all 14 measured coefficients, typically by a third."}, "notes": ["BoltzTraP2 interpolated the bands from 108 k-points that symmetry leaves distinct, and misses further points near the edges by about 1 meV.", "Each mass is that of one parabolic band with as many holes and the same conductivity or Seebeck coefficient.", "The values without an axis are for grains of all orientations side by side.", "While one sign of carrier conducts, the coefficient depends on how the relaxation time changes with energy, and not on its length. The second set of values has scattering in proportion to the density of states, which in doped crystals missed measurements by more, nearly always falling short, and sometimes had the wrong sign.", "Doping only moves the Fermi level in the static crystal's bands, which is crude at 10²¹ per cm³. Phonon drag and polarons are left out, and whether the crystal can be so doped or so heated isn't calculated.", "The remaining notes are on the crystal's structure and ground state.", "The gap in r²SCAN is typically 20 to 30% too narrow, by our tests."], "caution": "Some of these results are doubtful; see the notes after them.", "structure": {"cell": {"a": 5.605, "b": 8.101, "c": 5.509}, "sites": [["Y", "4e", 0, 0.25, 0.4657], ["Sc", "4a", 0, 0, 0], ["O", "4e", 0, 0.25, 0.8648], ["O", "8g", 0.25, 0.0775, 0.25]], "relaxed_in": "r²SCAN", "starting_structure": "a calculated one from the Alexandria database"}, "values": {"net_doping_per_cm3": [1e+18, 1e+19, 1e+20, 1e+21], "seebeck_coefficient_microvolt_per_K": {"300 K": [532, 335, 155, 49], "600 K": [635, 437, 246, 102], "900 K": [707, 509, 315, 151]}, "seebeck_coefficient_with_scattering_by_density_of_states_microvolt_per_K": {"300 K": [470, 275, 101, 0], "600 K": [562, 364, 174, 22], "900 K": [622, 424, 229, 58]}, "seebeck_coefficient_by_axis_microvolt_per_K": {"a": {"300 K": [531, 335, 155, 49], "600 K": [634, 437, 246, 103], "900 K": [706, 508, 314, 150]}, "b": {"300 K": [535, 339, 160, 54], "600 K": [641, 443, 253, 104], "900 K": [716, 518, 324, 161]}, "c": {"300 K": [530, 334, 154, 47], "600 K": [631, 434, 243, 99], "900 K": [703, 505, 311, 147]}}, "conductivity_over_relaxation_time_1e18_per_ohm_m_s": {"300 K": [0.022, 0.22, 2.1, 14], "600 K": [0.018, 0.18, 1.7, 12], "900 K": [0.014, 0.14, 1.3, 10]}, "conductivity_over_relaxation_time_by_axis_1e18_per_ohm_m_s": {"a": {"300 K": [0.041, 0.41, 3.8, 25], "600 K": [0.033, 0.33, 3.1, 22], "900 K": [0.025, 0.25, 2.4, 19]}, "b": {"300 K": [0.0099, 0.098, 0.93, 6.8], "600 K": [0.0082, 0.082, 0.79, 6.0], "900 K": [0.0065, 0.065, 0.63, 5.1]}, "c": {"300 K": [0.016, 0.16, 1.5, 9.3], "600 K": [0.012, 0.12, 1.2, 8.2], "900 K": [0.0094, 0.093, 0.9, 6.9]}}, "fermi_level_below_the_valence_band_top_eV": {"300 K": [-0.1, -0.03, 0.04, 0.2], "600 K": [-0.26, -0.14, -0.01, 0.17], "900 K": [-0.45, -0.27, -0.09, 0.13]}, "conductivity_mass_in_electron_masses": {"300 K": [1.3, 1.3, 1.4, 2.1], "600 K": [1.6, 1.6, 1.7, 2.3], "900 K": [2.1, 2.1, 2.1, 2.7]}, "seebeck_mass_in_electron_masses": {"300 K": [1.3, 1.3, 1.4, 1.7], "600 K": [1.5, 1.5, 1.5, 1.8], "900 K": [1.7, 1.7, 1.8, 2.1]}, "highest_power_factor_over_relaxation_time_1e10_W_per_m_K2_s": {"300 K": 5.0, "600 K": 13, "900 K": 24}, "doping_at_that_power_factor_per_cm3": {"300 K": 1e+20, "600 K": 5e+20, "900 K": 1e+21}, "seebeck_coefficient_at_that_power_factor_microvolt_per_K": {"300 K": 140, "600 K": 138, "900 K": 151}, "gap_of_these_bands_eV": 4.2}, "ground_state": {"method": "r²SCAN", "program": "dft", "energy_above_hull_meV_per_atom": 83, "magnetic_order": "none"}, "notes_on_the_results": {"notes": ["The bands have a gap of 4.20 eV, against a gap of 4.20 eV without spin–orbit coupling.", "Within 0.3 eV of their top, the valence bands have maxima at Γ (one valley).", "The highest power factor is sought among the dopings of 10¹⁷ to 10²¹ per cm³ that give the coefficient the carriers' own sign, and leave the Fermi level within 0.5 eV of the gap. At 900 K it is still rising at one of those limits.", "The remaining notes are on the crystal's structure and ground state.", "Another structure of this formula, one from the Materials Project in space group Pnma, lies 67 meV per atom below the crystal."]}, "run_times": {"this_property": ["r²SCAN+SOC single point with band energies, 3 runs (10 atoms, 72 k-points): from 7 s (bands at 25 k-points) to 10 s (bands at 58 k-points) on 16 vCPUs (AMD EPYC), summing to 25 s.", "BoltzTraP2, band interpolation and Boltzmann transport (10 atoms, 10 bands, 108 irreducible k-points): 7 s on 4 vCPUs (AMD EPYC).", "BoltzTraP2, band interpolation and search for valleys (10 atoms, 10 bands, 108 irreducible k-points): 4 s on 4 vCPUs (AMD EPYC).", "Together these used 7.4 vCPU-minutes."]}}